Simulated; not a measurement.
{"formula": "Ca2HgBr6", "space_group": "C2/m", "property": "orbital make-up of the electronic states", "method": {"name": "r²SCAN+rVV10, with Löwdin's projections of the states", "program": "our DFT code", "known_error": "In our tests on 61 crystals, our DFT code and VASP agreed within 0.05 eV on a centre and 1 point on a share nine times in ten, but another choice of orbitals often changes a share by 10 to 60% of itself, and typically moves a centre by 0.1 eV, or by 0.3 for an early metal's d and 0.7 for a metal's p."}, "notes": ["Our DFT code projects the states on free atoms' orbitals, made orthogonal by Löwdin's method, and our own script averages over energy, so counts and shares are approximate.", "A shell's centre is the mean energy of the middle 80% of its filled states, over all its element's atoms, and its marks are the means around their 10% and 90% points. Its count includes its share of the bonds, so a formally empty shell has one too.", "Energies are from the valence-band top, and states are counted down to −17 eV. A shell may have gaps between its marks, so its centre is a mean and needn't be a level. Weight in a distant band can pull a mark far out, and the centre too.", "The shares of the highest filled and the lowest empty state are means over any states that are degenerate with them. Those within 0.3 eV can differ, since a flatter band nearby can outweigh that state.", "The empty d shell of Ca is projected on for the shares, and not for the counts.", "The d shell of Ca is wide enough to take in part of the neighbours' states, so its weight in the filled states can be too high.", "These states are calculated without spin–orbit coupling, which would split Br 4p and Hg 5d.", "The remaining notes are on the crystal's structure and ground state.", "The gap of a halide in r²SCAN+rVV10 is typically 25 to 35% too narrow, by our tests."], "caution": "Some of these results are doubtful; see the notes after them.", "structure": {"cell": {"a": 14.432, "b": 4.159, "c": 9.563, "beta": 102}, "sites": [["Ca", "4i", 0.3362, 0, 0.6698], ["Hg", "2a", 0, 0, 0], ["Br", "4i", 0.0226, 0, 0.302], ["Br", "4i", 0.3047, 0, 0.361], ["Br", "4i", 0.3633, 0, 0.9788]], "relaxed_in": "r²SCAN+rVV10", "starting_structure": "a calculated one from the Alexandria database"}, "values": {"filled_shells": {"Hg 5d": {"electrons_per_atom": 10.0, "centre_eV": -5.41, "lower_mark_eV": -5.6, "upper_mark_eV": -4.4}, "Br 4p": {"electrons_per_atom": 5.6, "centre_eV": -1.45, "lower_mark_eV": -2.7, "upper_mark_eV": -0.4}}, "shares_within_0.3_eV_of_the_valence_band_top_percent": {"Br 4p": 90, "Hg 5d": 8, "Ca 3d": 1, "the rest": 1}, "shares_within_0.3_eV_of_the_conduction_band_bottom_percent": {"Br 4p": 34, "Ca 3d": 3, "the rest": 63}, "shares_of_the_highest_filled_state_percent": {"Br 4p": 90, "Hg 5d": 9, "Ca 3d": 1}, "shares_of_the_lowest_empty_state_percent": {"Br 4p": 31, "Ca 3d": 3, "the rest": 66}}, "ground_state": {"method": "r²SCAN+rVV10", "program": "our DFT code", "energy_above_hull_meV_per_atom": 17, "magnetic_order": "none"}, "notes_on_the_results": {"notes": ["The rest of the states lies in shells that aren't named, such as most elements' outer s, or in no orbital, as between the atoms. At the conduction-band bottom it is so large that the named shells are a poor description. Most metals' empty p shells aren't projected on, so their neighbours' counts and shares take in part of that weight."]}, "run_times": {"this_property": ["Our DFT code, r²SCAN+rVV10 single point with density of states, 2 runs (9 atoms, 147 k-points, 1,176-point k-mesh for the density of states): 41 to 42 s each on 16 vCPUs (Intel Xeon).", "Of these, the runs added for the analysis of the shells (methods run: r²SCAN+rVV10) used 11 vCPU-minutes.", "Of these, the runs added for the analysis of the band edges (methods run: r²SCAN+rVV10) used 11 vCPU-minutes.", "A calculation may also rest on runs that weren't added for it."]}}